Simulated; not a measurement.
{"material": "CuAl₂ on α-Ga₂O₃(0001)", "family": "contacts to zinc oxide and gallium oxide", "design": {"semiconductor": "alpha-Ga2O3", "face": "(0001)", "contact": "CuAl2"}, "name": "CuAl₂ on α-Ga₂O₃(0001)", "semiconductor": "alpha-Ga2O3", "semiconductor_face": "(0001)", "contact": "CuAl2", "contact_structure": "relaxed from COD 9012196", "contact_space_group": "I4/mcm", "spin": "none, so any magnetic order is left out", "terminating_element": null, "segregated_element": null, "method": "Periodic cells of alternating semiconductor and contact, each with two interfaces and its own orientation of the contact, which takes the strain. The learned potential PET-MAD chose each cell's endings and arrangement. Our DFT code then relaxed all but the semiconductor's middle in r²SCAN (PAW, 480 eV). A barrier joins r²SCAN's Fermi level to the bulk's HSE06 band edges through the electrostatic potential in that middle, with spin–orbit coupling in the valence edge. It and the interface energy are means of the cell's two interfaces. The interface energy is against the bulk semiconductor and the strained contact, whose strain energy is the learned potential's, at the chemical potentials given, which are in the middle of any range that is left free, and against the pure element for any added atoms. That with no reservoir has each cell at the potentials that favour it least, of those that the two crystals allow. A relaxation has settled once its forces are under 0.12 eV/Å and the next step promises under 0.03 eV, or once they are under 0.35 eV/Å and two steps have gained under 0.03 eV.", "check_against_measurements": {"summary": "This method failed its comparison with measurements on such contacts. Against published electron barriers of 28 contacts on ZnO and β-Ga₂O₃, it was 0.57 eV off (root mean square), and 0.28 eV too low on average. The difference between two contacts was 0.75 eV off, which is worse than the 0.25 eV of predicting none, as it makes barriers vary with the metal far more than measured ones do. Compounds and interface energies are unchecked. That comparison came before the search was made to favour stoichiometric faces, and a rerun of most of its cases was still worse than predicting none. The calculated gaps of ZnO and β-Ga₂O₃ are only 2.50 and 4.19 eV, against a measured 3.35 (as quoted in Allen's thesis, University of Canterbury, 2008) and 4.88 (as quoted by Mock et al., Physical Review B 96, 245205, 2017), so hole barriers are probably too low. So these values are this method's, and aren't known to be a real contact's.", "properties": {}}, "notes": ["every interface is clean and at 0 K; the search lets the outer 3 to 4 Å of each crystal mix, which for a reactive metal can take up most or all of the contact, as that may be only 11 Å thick", "the search is short and can miss the lowest arrangement, and the barriers have no image lowering or band bending", "the k-mesh is shifted to leave out the zone's centre, so states at a band's very edge aren't sampled; a negative barrier means that the Fermi level lies in the band, and its size is rough", "VASP supplied the band edges' small steps from the k-mesh to the true extrema, and the spin–orbit shift", "in choosing the cells, any more or less O than a stoichiometric face has was priced at whichever end of the semiconductor's range of chemical potentials favours it least"], "caution": "Some of these results are doubtful; see the notes after them.", "electron_barrier_eV": -0.69, "hole_barrier_eV": 5.31, "hse06_band_gap_eV": 4.62, "interface_energy_J_per_m2": -5.25, "interface_energy_with_no_reservoir_J_per_m2": -1.63, "values_are": "means over the cells", "cells_without_a_result": 0, "barrier_standard_error_eV": 0.36, "barrier_standard_error_is": "from the difference between a cell's two interfaces", "chemical_potentials_against_the_elements_eV": {"Ga": -2.59, "O": -1.72, "Cu": -0.24, "Al": -0.12}, "cells": [{"contact_face": "(110)", "contact_strains_percent": [3.8, 1.8], "area_angstrom2": 43.0, "formula": "Al28Cu12Ga30O56", "electron_barrier_eV": -0.69, "hole_barrier_eV": 5.31, "interface_energy_J_per_m2": -5.25, "rough_electron_barriers_at_the_semiconductors_upper_and_lower_faces_from_the_field_in_its_middle_eV": [-1.04, -0.33], "depth_of_the_deepest_atom_whose_bonding_differs_from_the_bulks_angstrom": 5.0, "k_mesh": [6, 4, 1], "largest_force_eV_per_angstrom": 0.076, "relaxation_settled": true, "thickest_mixed_layer_angstrom": 1.2, "contact_atoms": 40, "contact_atoms_over_3.6_angstrom_from_the_semiconductors": 20, "structure_from_the_learned_potential": {"lattice_angstrom": [[4.984, 0.0, 0.0], [0.0, 8.633, 0.0], [-0.773, 0.572, 33.495]], "species": ["Al", "Al", "Cu", "Cu", "Cu", "Cu", "Al", "Al", "Al", "Al", "O", "O", "O", "O", "O", "O", "Al", "Al", "Ga", "Ga", "O", "O", "O", "O", "O", "O", "Ga", "Ga", "Ga", "Ga", "O", "O", "O", "O", "O", "O", "Ga", "Ga", "Ga", "Ga", "O", "O", "O", "O", "O", "O", "Ga", "Ga", "Ga", "Ga", "O", "O", "O", "O", "O", "O", "Ga", "Ga", "Ga", "Ga", "O", "O", "O", "O", "O", "O", "Ga", "Ga", "Ga", "Ga", "O", "O", "O", "O", "O", "O", "Ga", "Ga", "Ga", "Ga", "O", "O", "O", "O", "O", "O", "Ga", "Ga", "Ga", "Ga", "O", "O", "O", "O", "O", "O", "Al", "Al", "Al", "Al", "O", "O", "Cu", "Al", "Al", "Cu", "Cu", "Cu", "Al", "Al", "Al", "Al", "Al", "Al", "Al", "Al", "Cu", "Cu", "Cu", "Cu", "Al", "Al", "Al", "Al", "Al", "Al"], "cartesian_positions_angstrom": [[3.808, 8.14, -13.007], [1.314, 3.803, -13.011], [2.556, 5.96, -12.383], [0.062, 1.642, -12.351], [0.029, 5.973, -12.306], [2.518, 1.661, -12.277], [1.23, 0.785, -10.308], [3.725, 5.1, -10.328], [1.234, 6.416, -10.28], [3.724, 2.099, -10.257], [2.047, 7.915, -9.642], [4.54, 3.604, -9.64], [2.081, 5.014, -9.472], [4.573, 0.7, -9.449], [4.564, 6.391, -9.119], [2.072, 2.076, -9.105], [1.164, 3.65, -8.832], [3.654, 7.962, -8.829], [4.851, 5.758, -7.195], [2.36, 1.442, -7.187], [0.746, 4.123, -7.15], [3.236, 8.437, -7.148], [0.622, 1.306, -6.723], [3.114, 5.623, -6.728], [3.219, 2.947, -6.697], [0.724, 7.263, -6.699], [-0.065, 2.817, -5.851], [2.425, 7.133, -5.852], [5.023, -0.038, -5.397], [2.532, 4.279, -5.398], [1.761, 8.509, -4.556], [4.193, 1.49, -4.531], [1.502, 2.88, -4.556], [4.254, 4.193, -4.556], [1.701, 5.806, -4.532], [3.993, 7.195, -4.556], [2.492, 1.439, -3.657], [0.0, 5.755, -3.657], [0.0, 2.878, -3.064], [2.492, 7.194, -3.064], [0.757, 4.445, -2.24], [3.249, 2.75, -2.24], [0.979, 1.439, -2.24], [3.249, 0.128, -2.24], [0.757, 7.066, -2.24], [3.471, 5.755, -2.24], [2.492, 4.316, -1.417], [0.0, 0.0, -1.417], [2.492, 1.439, -0.823], [0.0, 5.755, -0.823], [4.228, 1.311, 0.0], [1.736, 3.006, 0.0], [4.005, 4.316, 0.0], [1.736, 5.627, 0.0], [4.228, 7.322, 0.0], [1.513, 8.633, 0.0], [0.0, 2.878, 0.823], [2.492, 7.194, 0.823], [2.492, 4.316, 1.417], [4.984, 8.633, 1.417], [3.249, 5.884, 2.24], [0.757, 4.188, 2.24], [3.471, 2.878, 2.24], [0.757, 1.567, 2.24], [3.249, 8.505, 2.24], [0.979, 7.194, 2.24], [0.0, 5.755, 3.064], [2.492, 1.439, 3.064], [0.0, 2.878, 3.657], [2.492, 7.194, 3.657], [1.71, 2.762, 4.538], [4.246, 4.452, 4.543], [1.519, 5.77, 4.585], [4.21, 7.079, 4.586], [1.75, 0.11, 4.546], [3.998, 1.457, 4.536], [2.508, 4.309, 5.3], [4.992, 8.662, 5.296], [-0.01, 5.75, 5.908], [2.474, 1.468, 5.884], [3.19, 3.036, 6.743], [0.771, 1.275, 6.749], [3.21, 5.614, 6.798], [3.436, 0.079, 6.848], [0.707, 7.311, 6.879], [0.9, 4.327, 6.904], [4.906, 2.825, 7.409], [2.494, 7.209, 7.405], [2.364, 4.448, 8.22], [4.897, 8.61, 8.198], [4.565, 1.744, 8.979], [3.735, 7.237, 9.044], [1.483, 5.93, 9.209], [4.01, 4.372, 9.234], [1.994, 2.936, 9.234], [1.293, 8.594, 9.5], [4.776, 5.839, 9.889], [3.585, 2.765, 10.148], [1.132, 1.701, 10.16], [2.281, 7.241, 10.266], [2.668, 1.48, 11.106], [0.084, 2.837, 11.19], [4.181, 6.5, 12.227], [0.452, 4.287, 12.385], [2.968, 0.241, 12.46], [1.712, 6.657, 12.604], [1.804, 2.293, 13.376], [4.296, 2.25, 13.308], [2.948, 4.541, 13.572], [0.442, -0.002, 13.617], [0.557, 6.052, 14.812], [3.067, 1.156, 15.129], [3.066, 7.1, 14.812], [0.499, 3.375, 15.128], [3.012, 4.43, 16.309], [0.535, 0.087, 16.344], [4.286, 6.565, 17.001], [1.786, 2.259, 17.015], [1.795, 6.58, 17.008], [4.276, 2.268, 17.033], [3.03, 0.079, 17.764], [0.541, 4.442, 17.761], [3.05, 5.769, 19.099], [0.554, 1.486, 19.127], [0.517, 7.342, 19.125], [3.003, 2.991, 19.155]]}, "structure_relaxed_in_r2scan": {"lattice_angstrom": [[4.984, 0.0, 0.0], [0.0, 8.633, 0.0], [-0.775, 0.574, 33.667]], "species": ["Al", "Al", "Cu", "Cu", "Cu", "Cu", "Al", "Al", "Al", "Al", "O", "O", "O", "O", "O", "O", "Al", "Al", "Ga", "Ga", "O", "O", "O", "O", "O", "O", "Ga", "Ga", "Ga", "Ga", "O", "O", "O", "O", "O", "O", "Ga", "Ga", "Ga", "Ga", "O", "O", "O", "O", "O", "O", "Ga", "Ga", "Ga", "Ga", "O", "O", "O", "O", "O", "O", "Ga", "Ga", "Ga", "Ga", "O", "O", "O", "O", "O", "O", "Ga", "Ga", "Ga", "Ga", "O", "O", "O", "O", "O", "O", "Ga", "Ga", "Ga", "Ga", "O", "O", "O", "O", "O", "O", "Ga", "Ga", "Ga", "Ga", "O", "O", "O", "O", "O", "O", "Al", "Al", "Al", "Al", "O", "O", "Cu", "Al", "Al", "Cu", "Cu", "Cu", "Al", "Al", "Al", "Al", "Al", "Al", "Al", "Al", "Cu", "Cu", "Cu", "Cu", "Al", "Al", "Al", "Al", "Al", "Al"], "cartesian_positions_angstrom": [[3.781, 8.137, -13.134], [1.25, 3.806, -13.128], [2.53, 5.937, -12.44], [0.034, 1.632, -12.413], [0.002, 5.993, -12.337], [2.493, 1.675, -12.324], [1.218, 0.79, -10.369], [3.714, 5.114, -10.37], [1.25, 6.421, -10.353], [3.74, 2.113, -10.336], [2.023, 7.925, -9.641], [4.512, 3.617, -9.629], [2.071, 5.033, -9.47], [4.564, 0.719, -9.463], [4.538, 6.403, -9.079], [2.05, 2.085, -9.08], [1.151, 3.663, -8.864], [3.641, 7.979, -8.865], [4.847, 5.763, -7.252], [2.354, 1.446, -7.25], [0.744, 4.122, -7.156], [3.233, 8.438, -7.159], [0.642, 1.296, -6.674], [3.135, 5.612, -6.675], [3.212, 2.92, -6.64], [0.719, 7.237, -6.64], [-0.06, 2.82, -5.858], [2.433, 7.135, -5.858], [5.03, -0.04, -5.39], [2.537, 4.277, -5.391], [1.761, 8.5, -4.521], [4.206, 1.491, -4.493], [1.497, 2.891, -4.518], [4.251, 4.183, -4.52], [1.714, 5.808, -4.493], [3.988, 7.208, -4.517], [2.492, 1.439, -3.657], [0.0, 5.755, -3.657], [0.0, 2.878, -3.064], [2.492, 7.194, -3.064], [0.757, 4.445, -2.24], [3.249, 2.75, -2.24], [0.979, 1.439, -2.24], [3.249, 0.128, -2.24], [0.757, 7.066, -2.24], [3.471, 5.755, -2.24], [2.492, 4.316, -1.417], [0.0, 0.0, -1.417], [2.492, 1.439, -0.823], [0.0, 5.755, -0.823], [4.228, 1.311, 0.0], [1.736, 3.006, 0.0], [4.005, 4.316, 0.0], [1.736, 5.627, 0.0], [4.228, 7.322, 0.0], [1.513, 8.633, 0.0], [0.0, 2.878, 0.823], [2.492, 7.194, 0.823], [2.492, 4.316, 1.417], [4.984, 8.633, 1.417], [3.249, 5.884, 2.24], [0.757, 4.188, 2.24], [3.471, 2.878, 2.24], [0.757, 1.567, 2.24], [3.249, 8.505, 2.24], [0.979, 7.194, 2.24], [0.0, 5.755, 3.064], [2.492, 1.439, 3.064], [0.0, 2.878, 3.657], [2.492, 7.194, 3.657], [1.718, 2.765, 4.505], [4.244, 4.456, 4.516], [1.514, 5.765, 4.551], [4.218, 7.076, 4.545], [1.746, 0.119, 4.508], [3.996, 1.446, 4.498], [2.509, 4.312, 5.31], [4.994, 8.658, 5.295], [-0.013, 5.76, 5.918], [2.48, 1.465, 5.887], [3.217, 3.034, 6.702], [0.766, 1.288, 6.705], [3.208, 5.626, 6.784], [3.429, 0.066, 6.824], [0.703, 7.338, 6.843], [0.923, 4.33, 6.881], [4.922, 2.837, 7.397], [2.476, 7.208, 7.454], [2.374, 4.473, 8.248], [4.884, 8.621, 8.201], [4.612, 1.763, 8.95], [3.735, 7.26, 9.044], [1.473, 5.964, 9.156], [4.035, 4.402, 9.235], [2.059, 2.925, 9.201], [1.317, 8.603, 9.466], [4.773, 5.878, 9.941], [3.646, 2.768, 10.138], [1.193, 1.705, 10.144], [2.271, 7.243, 10.292], [2.748, 1.44, 11.046], [0.167, 2.87, 11.135], [4.192, 6.483, 12.269], [0.465, 4.178, 12.444], [2.972, 0.319, 12.5], [1.707, 6.633, 12.571], [1.76, 2.276, 13.51], [4.247, 2.232, 13.485], [2.943, 4.529, 13.558], [0.448, -0.024, 13.611], [0.524, 5.997, 14.798], [3.011, 1.077, 15.255], [3.032, 7.12, 14.801], [0.489, 3.411, 15.25], [2.986, 4.412, 16.33], [0.512, 0.069, 16.358], [4.265, 6.544, 17.063], [1.758, 2.249, 17.146], [1.775, 6.57, 17.064], [4.249, 2.244, 17.14], [3.018, 0.063, 17.858], [0.526, 4.421, 17.86], [3.029, 5.798, 19.195], [0.529, 1.447, 19.246], [0.502, 7.306, 19.212], [2.983, 3.01, 19.26]]}}], "notes_on_the_results": {"notes": ["in cell 1 one or more of the contact's atoms have at least four O neighbours, as in their oxide, which the mixed layer's thickness can miss; the barrier is that of this reacted interface", "in cell 1 the two interfaces together hold much more O than the semiconductor's formula gives, as the search could add and remove atoms; a real contact with less O to draw on could have another barrier", "at electron barriers under 0.27 eV the Fermi level is inside r²SCAN's own conduction band, whose electrons may hold the barrier up", "a negative interface energy may mean that the two crystals gain by reacting, or may come from where a free chemical potential was put in its range. The barrier is that of the arrangements found, and another search could give a different one", "the search could add or remove atoms at the chemical potentials given, as if from a reservoir, and the interface energy includes what that gained; had the two crystals been their only source, with pure elements left over, the same cells would give −1.63 J/m², or less if those elements reacted in turn"]}, "run_times": ["structure search with the learned potential PET-MAD, 2 runs (124 to 126 atoms): 580 to 659 s each on 16 vCPUs (AMD EPYC, Intel Xeon).", "r²SCAN relaxation in our DFT code (126 atoms): 161 s on 16 vCPUs (AMD EPYC).", "r²SCAN single point in our DFT code (126 atoms): 451 s on 16 vCPUs (AMD EPYC)."]}